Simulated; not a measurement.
{"formula": "La2Pt3Ga4Sn", "space_group": "P-4m2", "property": "relaxed structure and formation energy", "method": {"name": "r²SCAN", "program": "our DFT code", "known_error": "On alloys and other crystals with few anions or none in our tests, it missed measured formation enthalpies by 0.05 eV per atom and volumes by 1.5% on average. Its competing phases and elements may have used any of our builds. Put on one zero, their energies agreed within 0.13 meV per atom in nine of ten, but about one magnetic run in fifty ended in another state."}, "notes": ["A learned potential took the relaxation's first steps, and DFT finished it. No distortion of lower symmetry was looked for, except any that an order of spins or orbitals brings, so the crystal may be unstable against one.", "The values with spin–orbit coupling rest on a further run, with no atom moved. All the others leave it out. In our tests on six compounds, our DFT code and VASP differed by 0.01 eV per atom on average in the coupling's effect on the formation energy.", "The hull is built from a list of measured and predicted phases of these elements, in the same method. Most of those were relaxed by a learned potential and then loosely by DFT, which in a few left the potential's cell as it was.", "In our tests the cohesive energies of 22 transition metals missed by 0.4 eV per atom on average, and a compound carries its elements' errors in proportion.", "The states at the Fermi level are averaged over about 0.1 eV.", "A label such as Pt1 counts that element's sites, in the structure's order.", "The formation energy is relative to double hcp La, fcc Pt, α-Ga and grey Sn.", "Our list of phases has no other structure of this formula, so none was compared.", "r²SCAN puts grey tin, the reference for Sn, about 0.1 eV per atom too far below white tin, the metal (against the real difference in Mehl et al., arXiv:2010.07168). So a metal's formation energy can be about 0.1 eV too high for each Sn atom, as our fit to measured intermetallics also finds, with a wide scatter. That changes its energy above the hull only where elemental Sn is a competing phase."], "structure": {"cell": {"a": 4.368, "c": 10.673}, "sites": [["La", "2g", 0, 0.5, 0.2617], ["Pt", "1a", 0, 0, 0], ["Pt", "2g", 0, 0.5, 0.622], ["Ga", "1c", 0.5, 0.5, 0.5], ["Ga", "1d", 0, 0, 0.5], ["Ga", "2g", 0, 0.5, 0.8518], ["Sn", "1b", 0.5, 0.5, 0]], "relaxed_in": "r²SCAN", "before_relaxation": {"source": "a calculated one from the Alexandria database", "space_group": "P-4m2", "cell": {"a": 4.392, "c": 10.756}, "sites": [["La", "2g", 0, 0.5, 0.2624], ["Pt", "1a", 0, 0, 0], ["Pt", "2g", 0, 0.5, 0.6222], ["Ga", "1c", 0.5, 0.5, 0.5], ["Ga", "1d", 0, 0, 0.5], ["Ga", "2g", 0, 0.5, 0.8509], ["Sn", "1b", 0.5, 0.5, 0]]}}, "values": {"formation_energy_eV_per_atom": -0.96, "energy_above_hull_meV_per_atom": 38, "cohesive_energy_eV_per_atom": 4.91, "band_gap_eV": 0.0, "states_at_fermi_level_per_eV_per_atom": 0.5, "unenhanced_sommerfeld_coefficient_mJ_per_K2_per_mol_of_atoms": 1.17, "density_g_per_cm3": 10.28, "volume_Å3_per_atom": 20.36, "magnetic_order": "none", "formation_energy_with_spin_orbit_eV_per_atom": -0.946, "band_gap_with_spin_orbit_eV": 0.0, "states_at_fermi_level_with_spin_orbit_per_eV_per_atom": 0.5, "dimensions_of_bonding": 3, "is_polar": false, "nearest_neighbours_Å": {"Pt–Ga": 2.45, "Ga–Sn": 2.7, "La–Ga": 3.32}, "neighbours": {"La": "8 Ga (4 at 3.32 and 4 at 3.35 Å), 6 Pt (4 at 3.33 and 2 at 3.55 Å) and 2 Sn at 3.55 Å", "Pt1": "4 Ga at 2.70 Å, 4 Sn at 3.09 Å and 4 La at 3.55 Å [distorted cuboctahedron]", "Pt2": "5 Ga (1 at 2.45 and 4 at 2.54 Å) and 4 La at 3.33 Å", "Ga1 and Ga2": "4 Pt at 2.54 Å, 4 Ga at 3.09 Å and 4 La at 3.35 Å", "Ga3": "3 Pt (1 at 2.45 and 2 at 2.70 Å), 2 Sn at 2.70 Å and 4 La at 3.32 Å", "Sn": "4 Ga at 2.70 Å, 4 Pt at 3.09 Å and 4 La at 3.55 Å [distorted cuboctahedron]"}, "lowest_mixture_of_other_formulas": [{"formula": "La2Pt3Ga5", "space_group": "Ibam", "share_of_atoms": 0.667, "formation_energy_eV_per_atom": -1.019, "structure_is_from": "Alexandria"}, {"formula": "La3Pt4Sn6", "space_group": "P2_1/m", "share_of_atoms": 0.217, "formation_energy_eV_per_atom": -0.992, "structure_is_by_analogy": true}, {"formula": "LaPt3Ga5", "space_group": "Pnma", "share_of_atoms": 0.075, "formation_energy_eV_per_atom": -0.878, "structure_is_by_analogy": true}, {"formula": "LaPtGa3", "space_group": "Cmcm", "share_of_atoms": 0.042, "formation_energy_eV_per_atom": -0.922, "structure_is_by_analogy": true}], "energy_above_that_mixture_meV_per_atom": 38}, "notes_on_the_results": {"notes": ["No lower state came from starting with parallel or opposed spins."]}, "run_times": {"relaxation_and_ground_state": ["The learned potential PET-MAD, first guess at the structure, which DFT may not use (10 atoms): 13 s on 4 vCPUs (AMD EPYC).", "Our DFT code, r²SCAN single point, 8 runs (10 atoms): from 13 s (196 k-points, light settings) to 38 s (192 k-points, spin-polarised, light settings) on 4 vCPUs (AMD EPYC), summing to 3.1 min.", "Our DFT code, r²SCAN single point, 4 runs (20 atoms, spin-polarised, light settings): from 17 s (98 k-points) to 27 s (96 k-points) on 16 vCPUs (AMD EPYC), summing to 89 s.", "Our DFT code, r²SCAN relaxation, 2 runs (10 atoms, 5 steps): 9 s (196 k-points) and 22 s (432 k-points) on 16 vCPUs.", "Our DFT code, r²SCAN single point with band energies (10 atoms, 256 k-points, bands at 121 k-points): 16 s on 16 vCPUs (AMD EPYC).", "Our DFT code, r²SCAN single point with density of states (10 atoms, 147 k-points, 1,176-point k-mesh for the density of states): 13 s on 16 vCPUs (AMD EPYC).", "Our DFT code, r²SCAN+SOC single point with density of states (10 atoms, 147 k-points, 1,176-point k-mesh for the density of states): 35 s on 16 vCPUs (AMD EPYC).", "Together these used 62 vCPU-minutes."]}}